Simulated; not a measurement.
{"formula": "Li2RuBr6", "space_group": "P-31m", "property": "Bader charges", "method": {"name": "r²SCAN+rVV10, with Bader's analysis of the density", "program": "our DFT code", "known_error": "In our tests on over 100 crystals, our DFT code's and VASP's mean charges of an element differed by 0.01 e in the median, and by about 0.3 e at most, in perchlorates, where our DFT code's match a calculation with all the electrons."}, "notes": ["A Bader charge is not an oxidation state: in a salt it's usually smaller, and in an alloy it also counts how the atoms share the space.", "Our own script averages the atoms' charges, and gives any maximum of the density on a bond between two like atoms of a non-metal or metalloid to those atoms.", "The remaining notes are on the crystal's structure and ground state.", "Without a U, the gap in r²SCAN+rVV10 of a compound with moments on an open d shell can be several times too narrow.", "r²SCAN+rVV10 can choose the wrong magnetic order, or give one to a crystal that really has none."], "caution": "The crystal's structure or ground state is in some doubt; see the notes after the results.", "values": {"mean_charges_e": {"Li": 0.9, "Ru": 1.11, "Br": -0.49}, "mean_basin_volumes_Å3": {"Li": 3.6, "Ru": 14.0, "Br": 33.8}}, "structure": {"cell": {"a": 6.502, "c": 6.132}, "sites": [["Li", "2c", "1/3", "2/3", 0], ["Ru", "1a", 0, 0, 0], ["Br", "6k", 0.3124, 0, 0.237]], "relaxed_in": "r²SCAN+rVV10", "starting_structure": "a calculated one, made by putting other elements into a structure from the Materials Project or the Crystallography Open Database and relaxing it with the learned potential PET-OMat"}, "ground_state": {"method": "r²SCAN+rVV10", "program": "our DFT code", "energy_above_hull_meV_per_atom": 0, "magnetic_order": "antiferromagnetic"}, "notes_on_the_results": {"notes": ["The remaining notes are on the crystal's structure and ground state.", "In its magnetic order, a distortion strains the crystal by up to 0.5% and shifts atoms by up to 0.01 Å, which is averaged out in the structure that is given.", "The ground state leaves out spin–orbit coupling, which is strong on Ru, and can change or remove the moments, and with them the order and any gap."]}, "run_times": {"this_property": ["Our DFT code, r²SCAN+rVV10 single point with Bader charges (18 atoms, 96 k-points, spin-polarised): 81 s on 16 vCPUs (Intel Xeon)."]}}